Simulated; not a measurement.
{"formula": "V2O3", "space_group": "C2/c", "property": "a calculation that gave no result", "of": {"calculation": "a search for hops in a learned potential", "settings": {"ion": "V", "by": "interstitial"}}, "method": {"name": "a search for hops in a learned potential, for the crystal as relaxed in r²SCAN+U (U = 1 eV on V)", "program": "UPET 0.3.1, and the DFT code"}, "notes": ["The remaining notes are on the crystal's structure and ground state.", "In our tests on oxides, the gap in r²SCAN with a U missed measured ones by 0.5 eV on average, and was about as often too wide as too narrow.", "r²SCAN+U can choose the wrong magnetic order, or give one to a crystal that really has none.", "With a U, an order of the d orbitals can distort a crystal far more than it really does."], "caution": "The crystal's structure or ground state is in some doubt; see the notes after the results.", "structure": {"cell": {"a": 8.631, "b": 5.074, "c": 5.545, "beta": 123.34}, "sites": [["V", "8f", 0.0955, 0.2469, 0.0482], ["O", "4e", 0, 0.0697, 0.25], ["O", "8f", 0.1527, 0.4001, 0.7579]], "relaxed_in": "r²SCAN+U (U = 1 eV on V)", "starting_structure": "a measured one from the Crystallography Open Database"}, "ground_state": {"method": "r²SCAN+U", "program": "dft", "energy_above_hull_meV_per_atom": 0, "magnetic_order": "antiferromagnetic", "kind_of_order_is_decided_in_this_method": false}, "notes_on_the_results": {"notes": ["No barrier is given for interstitial V, since the search in the learned potential failed to reach the saddle of a hop that may decide the barrier. So DFT had no sound path to calculate. The search ran in the learned potential PET-OMat, in a supercell of 80 atoms that repeats every 10.0 Å, with the crystal's lattice held. The interstitial and its saddles were then relaxed again in a cell of 320 atoms (15.0 Å), whose energies are given. The potential has no notion of charge. The interstitial is at (0.25, 0.25, 0.50), with 6 O at 2.05 to 2.08 Å and 2 V at 2.38 Å. Energies are counted from the interstitial's lowest form. The lowest hops are one in which 2 atoms move, but not in step, by 2.96 and 2.09 Å, with its saddle at 2.81 eV; one in which 2 atoms move, but not in step, by 2.84 and 2.09 Å, at 2.88 eV; one in which 2 atoms move, but not in step, by 2.93 and 2.09 Å, at 3.17 eV; one of 3.76 Å along ⟨011⟩, at 4.58 eV. Of 18 candidate hops, 4 were followed to a saddle. As the potential relaxes them, without DFT, the hops that it followed to a saddle cross the crystal in the bc plane at 2.81 eV, which is at best an upper limit. That figure doesn't count as a value. Halfway along, and roughly relaxed by the potential in the smaller cell, one hop whose saddle wasn't reached lies at 1.04 eV. The search broke down there, so that is no result. Its band had its highest image at 11.93 eV when given up, which is no result either. Every barrier, place, length and energy here, but the perfect crystal's, comes from structures that the learned potential relaxed and DFT didn't. Fixed settings of the search for hops, unless a run says otherwise: BFGS relaxes the defect's forms to 0.015 eV/Å or for 150 steps, whichever comes first. Each hop is first relaxed halfway along, in up to 5 of the roomiest ways past the atoms in between. Only hops that may bear on a barrier, and a few more, get a band, by one of those ways. Another way gets one only if its middle lies below that band's top, so a lower way can be missed. A band starts with 5 to 9 images between its ends, and has springs of 1 eV/Å² and the improved tangent. FIRE moves it to 0.3 eV/Å or for 25 steps, and then, with its top image climbing and looser limits for the others, to 0.04 eV/Å or for 80 steps. A band that passes a resting place is split there. A top image that hasn't settled is then moved on its own, by BFGS. A hop is given up if its ends relax to other places, if over 0.12 eV/Å is left on its top image, or if an atom jumps over 2.2 Å between images. In a larger cell BFGS relaxes each form and saddle to 0.01 eV/Å or for 110 steps, with a saddle kept from moving along its band. Any band still running 120 minutes into the search is stopped, and so is any relaxation at 180 minutes. Within one search, any second potential only recalculates the energies, with no atom moved, and its figures aren't given here.", "The remaining notes are on the crystal's structure and ground state.", "The crystal's relaxation began in space group R-3c with 10 atoms in the primitive cell, and didn't keep that symmetry.", "The magnetic order is undecided, since the states that were compared may fill their orbitals differently.", "Against the structure on which the magnetic orders were first compared, the lowest one's relaxation strains the crystal by up to 2.5% and shifts atoms by up to 0.07 Å."]}, "run_times": {"this_calculation": ["The learned potential PET-OMat, relaxations and nudged elastic bands for an interstitial's hops, then single points of the smaller cell in MACE-MPA-0 (81 atoms, at least 4 paths, minima and saddles relaxed again with 321 atoms): 28 min on 16 vCPUs (AMD EPYC)."]}}